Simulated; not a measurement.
{"formula": "Sr4PbO6", "space_group": "R-3c", "property": "refractive index and optical absorption", "method": {"name": "r²SCAN by independent particles, moved to HSE06's gap, without excitons, local fields, phonons or spin–orbit coupling", "program": "dft", "known_error": "In our tests on 54 crystals with direct gaps over 1.2 eV, it missed the refractive index measured below the gap by 3% on average, while Abbe numbers were about a quarter too high, and absorption near the edge was often only half the measured."}, "notes": ["If p, d or f levels of Pb form a band edge, spin–orbit coupling mixes them, which can brighten a weak or forbidden transition, though not one that parity forbids, and can shrink the spread between polarisations.", "The onsets share the error of HSE06's gap. In our tests on 150 semiconductors to which it gave 1 to 4 eV, HSE06 missed the measured gap by 0.3 eV on average, and was up to about 1 eV too narrow in ionic ones.", "The remaining notes are on the crystal's structure and ground state.", "The gap in r²SCAN is typically 20 to 30% too narrow, by our tests."], "structure": {"cell": {"a": 10.036, "c": 12.142}, "sites": [["Sr", "6a", 0, 0, 0.25], ["Sr", "18e", 0.3586, 0, 0.25], ["Pb", "6b", 0, 0, 0], ["O", "36f", 0.0304, 0.1912, 0.3944]], "relaxed_in": "r²SCAN", "starting_structure": "a calculated one from the Alexandria database"}, "values": {"refractive_index_at_long_wavelengths": 1.95, "electronic_permittivity": 3.78, "refractive_index_at_589_nm": 2.0, "refractive_index_at_589_nm_by_polarisation": {"across c": 1.99, "along c": 2.01}, "birefringence_at_long_wavelengths": 0.017, "birefringence_at_589_nm": 0.014, "abbe_number": 24, "onset_of_direct_absorption_at_1_per_μm_eV": 3.79, "onset_above_band_gap_eV": 0.34, "onset_of_direct_absorption_at_10_per_μm_eV": 4.28, "direct_absorption_at_589_nm_per_μm": 0, "efficiency_of_an_ideal_solar_cell_0.5_μm_thick_by_direct_absorption_percent": 0.4}, "ground_state": {"method": "r²SCAN", "program": "dft", "energy_above_hull_meV_per_atom": 36, "magnetic_order": "none"}, "notes_on_the_results": {"notes": ["Every transition is moved up by 0.99 eV, which makes the least direct gap 3.68 eV, as in HSE06. The band gap in HSE06 is 3.45 eV, and without phonons nothing is absorbed between the two.", "The transition across r²SCAN's least direct gap, at Γ, is weak: its Kane energy 2|p|²/m is 0.74 eV, as a mean over polarisations (0.00 across c and 2.2 along c). The first transition at that point whose mean Kane energy is 1 eV or more lies 0.18 eV higher.", "Some polarisation reaches 1 per μm at 3.70 eV, and at 3.84 eV all of them do, a spread of 0.15 eV. By axis, it is first reached at 3.84 eV across c and 3.70 eV along c.", "Up to 11 eV, the mean ε₂, smoothed by 0.1 eV, has peaks of 2.6 at 4.9 eV, 5.9 at 7.4 eV and 4.7 at 8.5 eV."]}, "run_times": {"this_property": ["HSE06 single point with band energies (22 atoms, 32 k-points, bands at 1 k-point): 30 s on 16 vCPUs (Intel Xeon).", "r²SCAN single point with independent-particle optics (22 atoms, 54 k-points, 203 bands, k·p interpolation between the k-points): 89 s on 4 vCPUs (Intel Xeon).", "r²SCAN single point with independent-particle optics (22 atoms, 54 k-points, 1 k-point for the optics, 77 empty bands): 46 s on 4 vCPUs (Intel Xeon).", "Together these used 17 vCPU-minutes."]}}